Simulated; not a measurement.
{"property": "binding energies and charge levels of a defect pair", "host": "Hf₀.₅Zr₀.₅O₂ in hafnia's polar orthorhombic form, with Hf and Zr in alternate (001) planes", "formula": "HfZrO4", "space_group": "Pc", "defect": "La on a site of Hf next to Ti on a site of Hf", "symbol": "La_Hf–Ti_Hf", "method": "The defects' values and the gaps are calculated by DFT, and not measured. The main ones are the hybrid HSE06's, with PBE0's and r²SCAN's beside them where those were obtained. The program is the DFT code, a plane-wave PAW code, at 420 eV, with one mean-value k-point in each supercell. In every functional the cell is held at r²SCAN's lattice, and the host's sites and the distances between them are r²SCAN's. At each charge r²SCAN relaxed many starts in the small cell (sites, bonds made or broken, spins and random moves), and the best of those in the main cell. HSE06 then relaxed the best few at the charges that might be stable, with further starts where a carrier might settle on one atom. PBE0, whose gap is wider, relaxed HSE06's lowest states again. Charged cells have Kumagai and Oba's correction (Phys. Rev. B 89, 195205), by our own code, with the static permittivity. Band edges are the perfect crystal's in the same functional, a hybrid's from a coarse mesh plus r²SCAN's change to a fine one, and they aren't shifted to the measured gap. As a check of the size, r²SCAN's lowest structures were relaxed again in the large cell. There is no spin–orbit coupling, dispersion term or vibrational energy. Each run's spin is collinear and fixed. Open shells with no net spin were tried only on dangling bonds in a covalent crystal, or where some moments had turned over by themselves. Holes on separate anions were mostly tried only with parallel spins, so their net spin is undecided.", "known_error": "Against 60 measured levels of pairs, most of them in Si and none a deep one in an oxide, this method's HSE06 missed by 0.09 eV on average and by at most 0.42, so close levels or spins may be in the wrong order, and 14 of the 60 came out metastable or at or beyond a band's edge. Against 18 measured binding energies HSE06 missed by 0.21 eV on average and by at most 0.74, nearly always binding too strongly. Other functionals' values weren't checked against measurements. Levels in wide-gap oxides and nitrides are probably less sure, since they move with the share of exact exchange. The large cell moved about 95% of r²SCAN's levels and bindings by 0.09 eV or less, though it tends to move a layered host's further. Searching 61 defects again, with three times the random moves, found a lower state in HSE06 for 5 of them, by 0.2 to 0.5 eV, and at 7 of 183 stable charges.", "definitions": "The two parts are nearest neighbours of their kinds of site, and an interstitial lies beside its partner or on an atom beside it. A binding energy is the separate parts' energy less the pair's, so it's positive where they attract. At a fixed charge the parts share it in the cheapest way that their counted states allow, which may leave a hole (h⁺) or an electron (e⁻) to the crystal. At a given Fermi level each has its own stable charge, and electrons come and go at that level. A neutral defect is the lowest of its neutral state and its charged ones with their carriers given to the crystal, at the band's edge or self-trapped. Each charge has the lowest sites, shape and spin that were found for it, so a level may join states on unlike sites. Levels are thermodynamic. Stable charges, structures and unlabelled values are HSE06's. A level at or just beyond an edge is of a localised state, and may lie inside the real gap, above all where HSE06's is too narrow. Another functional's values are for the same charges, from its own valence band, and may lie outside its own gap. They're left out where no such state was obtained in it, or its lowest isn't counted. A state isn't counted if a carrier has over 30% of its weight spread on the far half of the atoms, so shallow, hydrogen-like levels are missing, and such a donor or acceptor shows as charged across the gap. Nor is one in which the host breaks down at an extreme charge, by joining its anions with more holes than the parts bring or by further atoms leaving their sites, though most that have a milder charge's shape do count, as do most pairs with v_O at +2. Such states weren't searched in full. A state's energy is its cell's less the perfect cell's, with its electrons exchanged at the valence band's top and no reservoir for its atoms. Its nearest atoms are in Å from its middle. An atom's moment is the spin in its share of the cell, which can be a neighbour's dangling bond's. A small v is a vacancy.", "notes_with_values_in_HSE06_unless_they_name_another_method": ["At charges of +5 and above the search is much less sure in this polar host. In HSE06, like defects in polar HfO₂ and Hf₀.₅Zr₀.₅O₂ differed there by up to 2 eV.", "Some of these results are doubtful; see the notes after them."], "band_gap_eV": {"HSE06": 5.58, "PBE0": 6.35, "r2SCAN": 4.47}, "binding_energies": {"at_fixed_charge": [{"reaction": "La_Hf(+1) + Ti_Hf(+1) → La_Hf–Ti_Hf(+2)", "doubt": "Undecided, since in HSE06 it would move by -0.4 eV with the rearranged states that aren't counted.", "binding_eV": {"HSE06": 0.31, "PBE0": 0.32, "r2SCAN": -0.09, "r2SCAN_in_the_large_cell": -0.04}}, {"reaction": "La_Hf(+1) + Ti_Hf(0) → La_Hf–Ti_Hf(+1)", "binding_eV": {"HSE06": 0.34, "PBE0": 0.35, "r2SCAN": 0.29, "r2SCAN_in_the_large_cell": 0.28}}, {"reaction": "La_Hf(0) + Ti_Hf(0) → La_Hf–Ti_Hf(0)", "binding_eV": {"HSE06": 0.34, "PBE0": 0.34, "r2SCAN": 0.3, "r2SCAN_in_the_large_cell": 0.28}}, {"reaction": "La_Hf(-1) + Ti_Hf(0) → La_Hf–Ti_Hf(-1)", "binding_eV": {"HSE06": 0.26, "PBE0": 0.26, "r2SCAN": 0.24, "r2SCAN_in_the_large_cell": 0.22}}, {"reaction": "La_Hf(-1) + Ti_Hf(-1) → La_Hf–Ti_Hf(-2)", "binding_eV": {"HSE06": -0.05, "PBE0": -0.05, "r2SCAN": -0.03, "r2SCAN_in_the_large_cell": -0.04}}, {"reaction": "La_Hf(-1) + Ti_Hf(-2) → La_Hf–Ti_Hf(-3)", "binding_eV": {"HSE06": -0.19, "PBE0": -0.18, "r2SCAN": -0.14, "r2SCAN_in_the_large_cell": -0.17}}], "by_fermi_level_in_HSE06": [{"fermi_level": "the host's own trapped hole's", "reaction": "La_Hf(+2) + Ti_Hf(+2) + 2 e⁻ → La_Hf–Ti_Hf(+2)", "doubt": "Undecided, since in HSE06 it would move by -0.9 eV with the rearranged states that aren't counted.", "binding_eV": {"HSE06": 0.17}}, {"fermi_level": "mid-gap", "reaction": "La_Hf(-1) + Ti_Hf(0) → La_Hf–Ti_Hf(-1)", "binding_eV": {"HSE06": 0.26}}, {"fermi_level": "the conduction band's bottom", "reaction": "La_Hf(-1) + Ti_Hf(-2) → La_Hf–Ti_Hf(-3)", "binding_eV": {"HSE06": -0.19}}], "between_neutral_defects_in_HSE06": {"binding_eV": {"HSE06": 0.34}, "with_their_carriers_in_the_crystal": []}}, "stable_charges_in_HSE06": [2, 1, 0, -1, -2, -3], "charge_transition_levels": [{"transition": "(+2/+1)", "above_valence_band_eV": {"HSE06": 0.5, "PBE0": 0.88, "r2SCAN": -0.44, "r2SCAN_in_the_large_cell": -0.38}, "below_conduction_band_in_HSE06_eV": 5.09}, {"transition": "(+1/0)", "above_valence_band_eV": {"HSE06": 0.6, "PBE0": 0.98, "r2SCAN": 0.01, "r2SCAN_in_the_large_cell": 0.0}, "below_conduction_band_in_HSE06_eV": 4.98}, {"transition": "(0/-1)", "above_valence_band_eV": {"HSE06": 0.81, "PBE0": 1.19, "r2SCAN": 0.21, "r2SCAN_in_the_large_cell": 0.23}, "below_conduction_band_in_HSE06_eV": 4.78}, {"transition": "(-1/-2)", "above_valence_band_eV": {"HSE06": 4.01, "PBE0": 4.4, "r2SCAN": 3.56, "r2SCAN_in_the_large_cell": 3.56}, "below_conduction_band_in_HSE06_eV": 1.57}, {"transition": "(-2/-3)", "above_valence_band_eV": {"HSE06": 5.22, "PBE0": 5.62, "r2SCAN": 4.34, "r2SCAN_in_the_large_cell": 4.35}, "below_conduction_band_in_HSE06_eV": 0.37}], "parts_alone": {"La_Hf": {"stable_charges_in_HSE06": [2, 1, 0, -1], "charge_transition_levels": [{"transition": "(+2/+1)", "above_valence_band_eV": {"HSE06": 0.4, "PBE0": 0.77, "r2SCAN": -0.23, "r2SCAN_in_the_large_cell": -0.2}, "below_conduction_band_in_HSE06_eV": 5.19}, {"transition": "(+1/0)", "above_valence_band_eV": {"HSE06": 0.6, "PBE0": 0.98, "r2SCAN": 0.01, "r2SCAN_in_the_large_cell": 0.01}, "below_conduction_band_in_HSE06_eV": 4.99}, {"transition": "(0/-1)", "above_valence_band_eV": {"HSE06": 0.73, "PBE0": 1.11, "r2SCAN": 0.15, "r2SCAN_in_the_large_cell": 0.17}, "below_conduction_band_in_HSE06_eV": 4.85}]}, "Ti_Hf": {"stable_charges_in_HSE06": [2, 1, 0, -1, -2], "charge_transition_levels": [{"transition": "(+2/+1)", "above_valence_band_eV": {"HSE06": 0.42, "PBE0": 0.81, "r2SCAN": -0.24, "r2SCAN_in_the_large_cell": -0.24}, "below_conduction_band_in_HSE06_eV": 5.16}, {"transition": "(+1/0)", "above_valence_band_eV": {"HSE06": 0.53, "PBE0": 0.91, "r2SCAN": -0.06, "r2SCAN_in_the_large_cell": -0.06}, "below_conduction_band_in_HSE06_eV": 5.05}, {"transition": "(0/-1)", "above_valence_band_eV": {"HSE06": 3.7, "PBE0": 4.08, "r2SCAN": 3.3, "r2SCAN_in_the_large_cell": 3.29}, "below_conduction_band_in_HSE06_eV": 1.88}, {"transition": "(-1/-2)", "above_valence_band_eV": {"HSE06": 5.09, "PBE0": 5.48, "r2SCAN": 4.23, "r2SCAN_in_the_large_cell": 4.23}, "below_conduction_band_in_HSE06_eV": 0.5}]}}, "states": [{"method": "HSE06", "charge": 2, "stable_for_fermi_levels_eV": [0.0, 0.5], "net_spin_μB": 3, "structure": "One La lies on a 7-fold site of Hf, with 8 O at 2.29 to 2.96 Å. One Ti lies on a 7-fold site of Hf, with 7 O at 1.86 to 2.23 Å. Those two atoms are 3.87 Å apart. Its largest moments, in μB, are 0.83 on O, 0.63 on O, 0.53 on O, 0.40 on O and 0.39 on O.", "energy_eV": {"HSE06": 22694.084}, "of_which_Kumagai_Oba_correction_eV": -0.055, "nearest_atoms": ["La -1.34 -1.39 0.05", "Ti 1.34 1.39 -0.05", "O 0.81 -0.24 -0.78", "O 2.36 2.50 -1.25", "O 0.06 2.13 1.21", "O 2.59 2.48 1.24", "O 2.96 0.17 -0.62", "O -0.20 2.18 -1.28", "O 1.82 0.14 1.73", "O -2.76 -2.62 1.37", "O -2.19 0.60 -0.75", "O -0.59 -0.43 2.09", "O -0.10 -2.91 -1.30", "O -0.02 -2.95 1.36", "O -2.96 -2.61 -1.31", "O -3.29 0.07 1.74", "O -2.84 2.52 -1.21"], "next_state_found": {"method": "HSE06", "higher_by_eV": {"HSE06": 0.15}, "net_spin_μB": 3, "structure": "One La lies on a 7-fold site of Hf, with 8 O at 2.30 to 2.97 Å. One Ti lies on a 7-fold site of Hf, with 7 O at 1.84 to 2.64 Å. Those two atoms are 3.83 Å apart. Its largest moments, in μB, are 0.79 on O, 0.68 on O, 0.53 on O, 0.39 on O and 0.29 on O."}}, {"method": "HSE06", "charge": 1, "stable_for_fermi_levels_eV": [0.5, 0.6], "net_spin_μB": 2, "structure": "One La lies on a 7-fold site of Hf, with 8 O at 2.30 to 2.99 Å. One Ti lies on a 7-fold site of Hf, with 7 O at 1.85 to 2.52 Å. Those two atoms are 3.83 Å apart. Its largest moments, in μB, are 0.67 on O, 0.53 on O, 0.40 on O and 0.30 on O.", "energy_eV": {"HSE06": 22694.582}, "of_which_Kumagai_Oba_correction_eV": -0.093, "nearest_atoms": ["La -1.38 -1.32 -0.06", "Ti 1.38 1.32 0.06", "O 0.78 -0.17 -0.86", "O 0.00 2.19 1.09", "O 1.84 0.27 1.66", "O 2.30 2.51 -1.30", "O 2.58 2.58 1.18", "O 3.02 0.19 -0.77", "O -2.80 -2.56 1.26", "O -2.25 0.66 -0.86", "O -0.73 -0.41 2.00", "O -0.14 -2.85 -1.40", "O -0.02 -2.83 1.25", "O -3.01 -2.55 -1.41", "O -0.37 2.33 -1.45", "O -2.95 2.58 -1.31"], "next_state_found": {"method": "HSE06", "higher_by_eV": {"HSE06": 0.11}, "net_spin_μB": 2, "structure": "One La lies on a 7-fold site of Hf, with 8 O at 2.30 to 3.04 Å. One Ti lies on a 7-fold site of Hf, with 7 O at 1.83 to 2.30 Å. Those two atoms are 3.66 Å apart. Its largest moments, in μB, are 0.60 on O, 0.50 on O, 0.44 on O and 0.35 on O."}}, {"method": "HSE06", "charge": 0, "stable_for_fermi_levels_eV": [0.6, 0.81], "net_spin_μB": 1, "structure": "One La lies on a 7-fold site of Hf, with 8 O at 2.21 to 3.00 Å. One Ti lies on a 7-fold site of Hf, with 7 O at 1.86 to 2.40 Å. Those two atoms are 3.85 Å apart. Its largest moments, in μB, are 0.61 on O and 0.36 on O.", "energy_eV": {"HSE06": 22695.185}, "of_which_Kumagai_Oba_correction_eV": 0, "nearest_atoms": ["La -1.37 -1.35 -0.04", "Ti 1.37 1.35 0.04", "O 0.81 -0.18 -0.85", "O 0.00 2.20 1.12", "O 2.31 2.52 -1.29", "O 1.84 0.27 1.67", "O 2.57 2.58 1.18", "O 3.00 0.20 -0.75", "O -2.29 0.44 -0.94", "O -2.80 -2.58 1.28", "O -0.72 -0.43 2.03", "O -0.13 -2.87 -1.40", "O -0.33 2.28 -1.38", "O 0.02 -2.87 1.29", "O -3.01 -2.58 -1.40"], "next_state_found": {"method": "HSE06", "higher_by_eV": {"HSE06": 0.07}, "net_spin_μB": 1, "structure": "One La lies on a 7-fold site of Hf, with 8 O at 2.30 to 2.93 Å. One Ti lies on a 7-fold site of Hf, with 6 O at 1.79 to 2.19 Å. Those two atoms are 3.78 Å apart. Its largest moments, in μB, are 0.51 on O and 0.41 on O."}}, {"method": "HSE06", "charge": -1, "stable_for_fermi_levels_eV": [0.81, 4.01], "net_spin_μB": 0, "structure": "One La lies on a 7-fold site of Hf, with 8 O at 2.21 to 2.94 Å. One Ti lies on a 7-fold site of Hf, with 7 O at 1.79 to 2.66 Å. Those two atoms are 3.79 Å apart.", "energy_eV": {"HSE06": 22695.992}, "of_which_Kumagai_Oba_correction_eV": 0.214, "nearest_atoms": ["La -1.43 -1.24 -0.01", "Ti 1.43 1.24 0.01", "O 0.57 -0.08 -0.84", "O 1.83 0.32 1.66", "O 3.09 0.37 -0.72", "O 2.26 2.61 -1.27", "O -0.03 2.27 1.10", "O 2.57 2.68 1.22", "O -2.36 0.54 -0.95", "O -2.83 -2.50 1.32", "O -0.74 -0.33 2.07", "O -0.18 -2.77 -1.38", "O -3.05 -2.48 -1.37", "O -0.02 -2.78 1.31", "O -0.44 2.46 -1.44", "O -3.36 0.25 1.63"], "next_state_found": {"method": "HSE06", "higher_by_eV": {"HSE06": 0.15}, "net_spin_μB": 0, "structure": "One Ti lies on a 7-fold site of Hf, with 7 O at 1.85 to 2.70 Å. One La lies on a 7-fold site of Hf, with 8 O at 2.23 to 2.94 Å. Those two atoms are 3.53 Å apart."}}, {"method": "HSE06", "charge": -2, "stable_for_fermi_levels_eV": [4.01, 5.22], "net_spin_μB": 1, "structure": "One La lies on a 7-fold site of Hf, with 8 O at 2.23 to 2.96 Å. One Ti lies on a 7-fold site of Hf, with 7 O at 1.92 to 2.61 Å. Those two atoms are 3.78 Å apart. Its largest moments, in μB, are 0.90 on Ti.", "energy_eV": {"HSE06": 22700.007}, "of_which_Kumagai_Oba_correction_eV": 0.563, "nearest_atoms": ["La -1.42 -1.25 0.00", "Ti 1.42 1.25 0.00", "O 0.51 -0.18 -0.91", "O 1.84 0.30 1.78", "O 3.12 0.34 -0.77", "O 2.36 2.69 -1.32", "O 2.54 2.66 1.21", "O -0.12 2.29 1.17", "O -2.36 0.53 -0.94", "O -2.84 -2.50 1.33", "O -0.76 -0.35 2.10", "O -0.19 -2.82 -1.37", "O -0.02 -2.79 1.32", "O -3.05 -2.49 -1.37", "O -0.42 2.44 -1.42", "O -3.37 0.25 1.64"]}, {"method": "HSE06", "charge": -3, "stable_for_fermi_levels_eV": [5.22, 5.58], "net_spin_μB": 2, "structure": "One La lies on a 7-fold site of Hf, with 8 O at 2.23 to 2.88 Å. One Ti lies on a 7-fold site of Hf, with 7 O at 2.14 to 2.37 Å. Those two atoms are 3.57 Å apart. Of the host's other atoms, these have drawn together: Zr–O from 3.23 to 2.40 Å. Its largest moments, in μB, are 1.57 on Ti.", "energy_eV": {"HSE06": 22705.223}, "of_which_Kumagai_Oba_correction_eV": 1.007, "nearest_atoms": ["La 1.23 -1.29 0.02", "Ti -1.23 1.29 -0.02", "O -2.27 -0.43 -0.73", "O -2.71 2.24 1.25", "O 0.10 0.12 -1.29", "O -0.60 0.13 1.72", "O -0.13 2.73 -1.36", "O -0.03 2.70 1.28", "O -0.13 -2.61 1.34", "O 2.02 -0.36 2.03", "O -2.90 2.32 -1.35", "O 3.22 -0.34 -0.86", "O 2.51 -2.89 -1.36", "O -0.35 -2.61 -1.36", "O 2.68 -2.85 1.31"], "next_state_found": {"method": "HSE06", "higher_by_eV": {"HSE06": 0.05}, "net_spin_μB": 2, "structure": "One Ti lies on a 7-fold site of Hf, with 7 O at 2.10 to 2.32 Å. One La lies on a 7-fold site of Hf, with 8 O at 2.19 to 2.93 Å. Those two atoms are 3.65 Å apart. Its largest moments, in μB, are 1.61 on Ti."}}], "search": {"charges_tried": [-5, -4, -3, -2, -1, 0, 1, 2], "r2SCAN_relaxations_in_the_small_cell": 429, "r2SCAN_relaxations_in_the_main_cell": 62, "HSE06_relaxations": 49}, "host_crystal": {"lattice": "relaxed in r²SCAN", "primitive_cell_Å": ["0.0000 5.0513 0.0000", "-0.0078 0.0000 5.0786", "5.2656 0.0000 -0.0080"], "atoms_Å": ["Hf 0.1747 1.1744 0.0010", "Zr 5.1052 3.8692 2.5347", "Zr 2.4724 1.1821 2.5387", "Hf 2.8075 3.8769 -0.0031", "O 0.6838 2.1651 1.8207", "O 4.5383 2.8609 4.3656", "O 1.9054 2.1904 4.3696", "O 3.3166 2.8862 1.8166", "O 1.2180 4.8622 3.8199", "O 4.0558 0.1906 1.2611", "O 1.4230 4.8608 1.2651", "O 3.8508 0.1891 3.8159"], "static_permittivity_in_r2SCAN_xx_yy_zz": [20.5, 25.8, 24.5], "supercells": {"small": {"atoms": 96, "nearest_image_Å": 10.5}, "main": {"atoms": 144, "nearest_image_Å": 12.5, "matrix": [[-2, 1, -1], [1, -2, -1], [-1, -2, 1]], "k_point": [0.188, 0.187, -0.25]}, "large": {"atoms": 312, "nearest_image_Å": 16}}}, "notes_on_the_results": {"notes_with_values_in_HSE06_unless_they_name_another_method": ["As the cell gives it, La_Hf–Ti_Hf would also take the charge -4 within 0.5 eV of the conduction band. That isn't counted, as those electrons may be the host's own, and so may those of any level as near to that band.", "La_Hf–Ti_Hf(+1) has a state in which atoms of the host have joined or left their sites to take the further holes, which isn't counted. It would lie under the less positive charges for a Fermi level below 1.15 eV. The state that is given lies 0.89 eV above it.", "La_Hf–Ti_Hf(+2) has a state in which atoms of the host have joined or left their sites to take the further holes, which isn't counted. It would lie under the less positive charges for a Fermi level below 0.78 eV. The state that is given lies 0.47 eV above it.", "La_Hf(+2) has another spin within 0.1 eV, so its spin is undecided.", "As the cell gives it, La_Hf would also take the charge -3 and -5 within 0.5 eV of the conduction band. That isn't counted, as those electrons may be the host's own, and so may those of any level as near to that band.", "La_Hf(+1) has a state in which atoms of the host have joined or left their sites to take the further holes, which isn't counted. It would lie under the less positive charges for a Fermi level below 0.93 eV. The state that is given lies 0.53 eV above it.", "La_Hf(+2) has a state in which atoms of the host have joined or left their sites to take the further holes, which isn't counted. It would lie under the less positive charges for a Fermi level below 0.77 eV. The state that is given lies 0.60 eV above it.", "Ti_Hf(+2) has a state in which atoms of the host have joined or left their sites to take the further holes, which isn't counted. It would lie under the less positive charges for a Fermi level below 1.00 eV. The state that is given lies 1.04 eV above it.", "Ti_Hf(+3) has a state in which atoms of the host have joined or left their sites to take the further holes, which isn't counted. It would lie under the less positive charges for a Fermi level below 0.73 eV.", "In HSE06 the host traps a hole by itself, 0.34 eV from the band's edge, so a further one that a defect holds no more than 0.05 eV deeper isn't counted."]}, "run_times": ["search of many r²SCAN relaxations, four at a time, in the small cell, 10 runs (96 atoms): 1,667 to 4,236 s each on 16 vCPUs (AMD EPYC).", "r²SCAN relaxation, in the main cell, 63 runs: 71 to 515 s each on 8 vCPUs (AMD EPYC, Intel Xeon).", "HSE06 band edges, in the primitive cell (12 atoms): 27 s on 32 vCPUs (AMD EPYC).", "r²SCAN band edges, in the primitive cell, 2 runs (12 atoms): 9 to 48 s each on 32 vCPUs (AMD EPYC).", "HSE06 relaxation, in the main cell, 50 runs: 7 to 35 s each on one H100.", "r²SCAN relaxation, in the large cell: 78 s on 32 vCPUs (AMD EPYC).", "r²SCAN relaxation, in the large cell, 7 runs: 7 to 15 s each on one H100.", "PBE0 relaxation, in the main cell, 8 runs: 6 to 14 s each on one H100.", "PBE0 band edges, in the primitive cell (12 atoms): 24 s on 32 vCPUs (AMD EPYC)."]}